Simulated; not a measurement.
{"property": "how strain changes a hop's barrier", "host": "zinc-blende InP", "formula": "InP", "defect": "an interstitial Ru", "symbol": "Ru_i", "method": "Plane-wave PAW DFT, in a supercell of 256 sites with one k-point away from Γ, Gaussian smearing of 0.01 eV and no symmetry, at 0 K and without vibrations, dispersion or spin–orbit coupling. The starts are the lowest form and the highest saddle of the lowest path for long-range travel that a search with elastic bands had found in r²SCAN, without strain and with an older build. r²SCAN relaxed the atoms to 0.005 eV/Å without strain, and to 0.01 at each strain of the series. The saddle, to twice those forces, came from a minimum-mode search that tested its curvature and order once but not its ends, and was mostly followed by relaxations across that mode and our own Newton steps along it. HSE06, PBEsol and DD-r²SCAN each moved the atoms again, without strain. Each method has its own lattice and elastic constants, and its cutoff's middle is 450 eV in r²SCAN, 390 eV in HSE06, 390 eV in PBEsol and 450 eV in DD-r²SCAN. DD-r²SCAN is a dielectric-dependent global hybrid on r²SCAN, whose 10.3% of exact exchange is the inverse of r²SCAN's optical permittivity. Each relaxed cell was searched for lower electronic states, with an open shell's net spin held. A strained one starts from the unstrained structure and magnetic order, so another form may come lower under strain. Dipoles come from the stress less the perfect supercell's, averaged over the defect's own symmetry.", "known_error": "This kind missed its check against measurements. The main methods missed five measured migration volumes, all small, by 93% of their mean size on average. Only one was in a host with a gap, germanium, where r²SCAN has the right sign but over twice the size. No saddle's anisotropy was checked. A migration volume can depend on the supercell's size, mostly in oxides and Ge. In r²SCAN a larger supercell changed 13 of 77 migration volumes by over 10% and 0.5 Å³, with a median of 19% among those. Ten of them were among the 32 in oxides, and two among the five in Ge.", "definitions": "Strain and stress are positive in tension. The conventional cell's a lies along x and its b in the plane of x and y, and tensors are listed as xx, yy, zz, yz, xz and xy. The elastic dipole is minus the formation energy's slope in the strain, with the atoms' chemical potentials fixed. The relaxation volume is that energy's slope in the pressure, where 1 Å³ is 6.24 meV/GPa. It's the crystal's change of volume at a fixed number of sites. An atom's listed neighbours are only its nearest, and may leave out bonds that are over about a tenth longer. The barrier is the saddle's energy over the lowest form's, which needn't lie beside it, and leaves out the defect's formation. The migration dipole is the saddle's less the mean over the lowest form's orientations, and a positive migration volume means that pressure raises the barrier. Under biaxial strain the crystal is a film on the named plane with a free face, and under uniaxial stress a bar along the named direction with free sides, both by linear elasticity. Slopes are for the printed orientation under each equivalent plane or direction. The series takes at each sign the one that lowers the energy most, as if the defect could turn, and does so for the form and the saddle separately, so it gives the easiest copy of this hop, which needn't be enough for long-range travel. The barrier's slopes hold only while a strain splits the lowest form's orientations by less than kT.", "notes": ["Another form lay within 0.15 eV of the lowest, and could fall below it under strain.", "This charge needn't be the stable one at a given Fermi level.", "PBEsol has no value for the saddle, since an atom moved 0.52 Å from r²SCAN's structure."], "host_crystal": {"space_group": "F-43m", "a_b_c_Å": {"r²SCAN": [5.907, 5.907, 5.907], "HSE06": [5.902, 5.902, 5.902], "PBEsol": [5.878, 5.878, 5.878], "DD-r²SCAN": [5.892, 5.892, 5.892]}, "volume_per_atom_Å3": {"r²SCAN": 25.76, "HSE06": 25.7, "PBEsol": 25.39, "DD-r²SCAN": 25.57}, "bulk_modulus_GPa": {"r²SCAN": 68, "HSE06": 69, "PBEsol": 67, "DD-r²SCAN": 71}, "elastic_constants_in_r²SCAN_GPa": {"C11": 98, "C12": 53, "C44": 46}, "band_gap_eV": {"r²SCAN": 1.03, "HSE06": 1.36, "PBEsol": 0.57, "DD-r²SCAN": 1.53}, "gap_under_pressure_meV_per_GPa": {"r²SCAN": 85.5, "HSE06": 88.5, "PBEsol": 80.2, "DD-r²SCAN": 87.7}}, "lowest_form": {"charge": 0, "net_spin_μB": 2, "structure_in_r²SCAN": {"point_group_within_0.04_Å": "3m", "in_words": "One Ru lies between the sites, with 3 P at 2.42 Å and 3 In at 2.71 Å. The largest moments, in μB, are 1.27 on Ru, 0.12 on P, 0.12 on P and 0.12 on P.", "nearest_atoms_Å": ["Ru 0.00 0.00 0.00", "P -1.01 -1.01 1.95", "P 1.95 -1.01 -1.01", "P -1.01 1.95 -1.01", "In 0.36 0.36 -2.66", "In 0.36 -2.66 0.36", "In -2.66 0.36 0.36"]}, "Bader_charges_and_volumes_in_r²SCAN": "Ru -0.10 e and 20.5 Å³; the perfect host's In +0.98 e and 21.6 Å³; the perfect host's P -0.98 e and 30.0 Å³", "elastic_dipole_eV": {"r²SCAN": [5.2, 5.2, 5.2, 2.6, 2.6, 2.6], "HSE06": [5.1, 5.1, 5.1, 2.3, 2.3, 2.3], "PBEsol": [4.6, 4.6, 4.6, 3.4, 3.4, 3.4], "DD-r²SCAN": [5.3, 5.3, 5.3, 2.3, 2.3, 2.3]}, "relaxation_volume_Å3": {"r²SCAN": 12.2, "HSE06": 11.8, "PBEsol": 11.1, "DD-r²SCAN": 12.0}}, "saddle": {"charge": 0, "net_spin_μB": 2, "structure_in_r²SCAN": {"point_group_within_0.04_Å": "m", "in_words": "One Ru lies between the sites, with 2 P at 2.35 Å, 1 In at 2.48 Å and 2 In at 2.87 Å. The host's other largest moves are In by 0.58 Å and P by 0.40 Å. The largest moments, in μB, are 1.32 on Ru, 0.10 on P and 0.10 on P.", "nearest_atoms_Å": ["Ru 0.00 0.00 0.00", "P 2.23 -0.01 -0.74", "P -0.74 -0.01 2.23", "In 1.03 -2.01 1.03", "In 0.83 1.49 -2.32", "In -2.32 1.49 0.83", "P 2.49 -3.27 2.49"]}, "Bader_charges_and_volumes_in_r²SCAN": "Ru -0.06 e and 20.6 Å³", "elastic_dipole_eV": {"r²SCAN": [5.6, 6.9, 5.6, -2.3, 0.1, -2.3], "HSE06": [5.5, 6.8, 5.5, -2.3, 0.0, -2.3], "DD-r²SCAN": [5.7, 7.1, 5.7, -2.3, -0.1, -2.3]}, "relaxation_volume_Å3": {"r²SCAN": 14.2, "HSE06": 13.8, "DD-r²SCAN": 14.0}}, "hop": {"largest_moves_between_its_ends": "Ru by (-1.1, -1.1, -1.0) Å", "barrier_eV": {"r²SCAN": 0.5, "HSE06": 0.49, "DD-r²SCAN": 0.5}, "migration_dipole_eV": {"r²SCAN": [0.4, 1.7, 0.4, -2.3, 0.1, -2.3], "HSE06": [0.4, 1.7, 0.4, -2.3, 0.0, -2.3], "DD-r²SCAN": [0.4, 1.8, 0.4, -2.3, -0.1, -2.3]}, "migration_volume_Å3": {"r²SCAN": 2.0, "HSE06": 2.0, "DD-r²SCAN": 1.9}, "slopes_of_the_barrier": {"meV_per_%_of_biaxial_strain": {"(0 0 1), (1 0 0)": {"r²SCAN": -17, "HSE06": -17, "DD-r²SCAN": -18}, "(0 1 0)": {"r²SCAN": 10, "HSE06": 10, "DD-r²SCAN": 11}}, "meV_per_%_of_strain_under_uniaxial_stress": {"[1 1 0], [0 1 1]": {"r²SCAN": 15, "HSE06": 14, "DD-r²SCAN": 14}, "[1 -1 0], [0 1 -1]": {"r²SCAN": -31, "HSE06": -31, "DD-r²SCAN": -32}, "[1 0 -1]": {"r²SCAN": 6, "HSE06": 5, "DD-r²SCAN": 4}, "[1 0 1]": {"r²SCAN": 5, "HSE06": 5, "DD-r²SCAN": 7}}}, "classical_rates_with_an_assumed_prefactor_of_1e13_per_s": {"at_400_°C": {"log10_of_hops_per_s": {"r²SCAN": 9.2, "HSE06": 9.3, "DD-r²SCAN": 9.2}, "factor_at_1_GPa_of_pressure": {"r²SCAN": 0.81, "HSE06": 0.81, "DD-r²SCAN": 0.81}, "range_of_the_methods_in_decades": 0.1}}}, "agreement_of_the_methods": "Each of the defect's volumes and slopes has 3 to 4 methods. Of the 7 that aren't close to zero, they agree on every sign, and their range is a median 4% of the largest size.", "series_in_r²SCAN": {"hydrostatic_pressure": {"volume_change_%": [-1.5, 0.0, 1.5], "pressure_GPa": [1.06, 0.0, -0.99], "lowest_form": {"change_in_formation_energy_meV": [80, 0, -76], "mean_distance_from_Ru_to_its_3_nearest_P_Å": [2.413, 2.418, 2.424]}, "saddle": {"change_in_formation_energy_meV": [92, 0, -89], "mean_distance_from_Ru_to_its_2_nearest_P_Å": [2.346, 2.352, 2.358]}, "barrier_eV": [0.513, 0.501, 0.489]}, "biaxial_strain_on_(0 0 1)_unless_another_is_named": {"strain_%": [-2.0, -1.0, 0.0, 1.0, 2.0], "stress_GPa": [-1.98, -0.96, 0.0, 0.9, 1.75], "volume_change_per_unit_strain": 0.91, "lowest_form": {"change_in_formation_energy_meV": [86, 45, 0, -49, -102], "mean_distance_from_Ru_to_its_3_nearest_P_Å": [2.415, 2.415, 2.418, 2.423, 2.43]}, "saddle": {"plane": ["(0 1 0)", "(0 1 0)", null, "(0 0 1)", "(0 0 1)"], "change_in_formation_energy_meV": [66, 35, 0, -68, -143], "mean_distance_from_Ru_to_its_2_nearest_P_Å": [2.327, 2.339, 2.352, 2.351, 2.353]}, "barrier_eV": [0.482, 0.491, 0.501, 0.483, 0.46]}, "uniaxial_stress_along_[1 1 0]_unless_another_is_named": {"strain_%": [-1.0, 0.0, 1.0], "stress_GPa": [-0.94, 0.0, 0.91], "volume_change_per_unit_strain": 0.45, "lowest_form": {"direction": ["[1 -1 0]", null, "[1 1 0]"], "change_in_formation_energy_meV": [-4, 0, -53], "mean_distance_from_Ru_to_its_3_nearest_P_Å": [2.412, 2.418, 2.415]}, "saddle": {"direction": ["[1 1 0]", null, "[1 -1 0]"], "change_in_formation_energy_meV": [6, 0, -58], "mean_distance_from_Ru_to_its_2_nearest_P_Å": [2.348, 2.352, 2.347]}, "barrier_eV": [0.512, 0.501, 0.497]}}, "run_times": ["r²SCAN relaxation and search for lower states of the perfect supercell, in the DFT code (256 atoms): 167 s on 32 vCPUs (AMD EPYC).", "r²SCAN relaxation and search for lower states, in the DFT code (257 atoms): 355 s on 32 vCPUs (AMD EPYC).", "r²SCAN relaxations and searches for lower states under strain of the perfect supercell, in the DFT code, 5 runs (256 atoms): 262 to 529 s each on 32 vCPUs (AMD EPYC).", "r²SCAN relaxations and searches for lower states under strain, in the DFT code (257 atoms): 6,868 s on 32 vCPUs (Intel Xeon).", "r²SCAN saddle search and search for lower states, in the DFT code (257 atoms): 8,094 s on 32 vCPUs (Intel Xeon).", "r²SCAN saddle searches and searches for lower states under strain, in the DFT code (257 atoms): 26,281 s on 32 vCPUs (Intel Xeon).", "HSE06 relaxation and search for lower states of the perfect supercell, in the DFT code (256 atoms): 72 s on one H200.", "HSE06 relaxation and search for lower states, in the DFT code (257 atoms): 4,656 s on 32 vCPUs (AMD EPYC 9755).", "HSE06 saddle search and search for lower states, in the DFT code (257 atoms): 4,111 s on 32 vCPUs (Intel Xeon).", "PBEsol relaxation and search for lower states of the perfect supercell, in the DFT code (256 atoms): 129 s on 32 vCPUs (AMD EPYC).", "PBEsol relaxation and search for lower states, in the DFT code (257 atoms): 369 s on 32 vCPUs (Intel Xeon).", "PBEsol saddle search and search for lower states, in the DFT code (257 atoms): 4,748 s on 32 vCPUs (AMD EPYC 9755).", "DD-r²SCAN relaxation and search for lower states of the perfect supercell, in the DFT code (256 atoms): 83 s on one H200.", "DD-r²SCAN relaxation and search for lower states, in the DFT code (257 atoms): 3,370 s on 32 vCPUs (Intel Xeon).", "DD-r²SCAN saddle search and search for lower states, in the DFT code (257 atoms): 3,991 s on 32 vCPUs (AMD EPYC)."]}